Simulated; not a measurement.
{"material": "amorphous SiO₂/largely crystalline HfO₂ with an oxide layer of 50% Ca and 50% La, at 3.6×10¹⁴ cations/cm²", "family": "thinner and thicker dipole layers between amorphous silica and largely crystalline hafnia", "design": {"dopant": "Ca", "codopant": "La", "share": 50, "cations": 4}, "added_cations_1e14_per_cm2": {"Ca": 1.81, "La": 1.81}, "method": "Learned potentials made this structure. NEP89 quenched the two films, and PET-MAD relaxed them, and then, with every mass set to 25 u, melted the middle of the stack at 5000 K, held it at 3200 K for 4.5 ps, cooled it to 1400 K in 9 ps and then to 100 K, and relaxed it. r²SCAN at 500 eV (PAW, Γ point, dipole correction) then relaxed it for up to 12 steps, towards 0.12 eV/Å. Atoms tagged 0 stayed where the potentials put them, and those tagged 2 moved as one body. The undoped stacks' and crystalline oxides' values were calculated beforehand in the DFT code, with the same PAW files. A threshold shift is the vacuum step of a blank, which is the same stack with a layer of HfO₂, less this stack's. The blank's layer has as many cations as this one. What HSE06 adds to the blank is taken from a blank with eight. No cell was tested for whether bonds still join the silica to the hafnia.", "check_against_measurements": "At this dose the method failed its check. With La, Al and Y, mean shifts from the blank were 0.165 V off, where predicting no shift gives 0.166, though the three came out in the measured order. From the stack with no layer, which wasn't the check's zero, they were 0.05 V off. The measured values were interpolated or scaled from other doses, and the other elements and quantities are unchecked at this one. No measured shift was compared for Ca. Measured with La alone, in other stacks: −55 mV for each 10¹⁴/cm² (Suarez-Segovia et al., IEEE Electron Device Letters), and −0.35 V from a cap of unknown dose (Sato et al., VLSI Symposium 2008).", "limits": "There is no silicon channel, gate metal or fixed charge, and the layer was put at the interface by hand. The potentials have no explicit long-range electrostatics. PET-MAD's energies favour large dipoles more than r²SCAN's do, so it probably exaggerates differences between layers. The slab's free faces can set its gap. The melt's height is fixed by an assumed volume for each oxide, which the added thickness mostly repeats.", "note": "This is one small glass. Its step scatters from glass to glass by 0.6 to 1.2 V, depending on the layer, so only the mean of many is a prediction. A state's shares are as the DFT code divides it among the atoms, and another division would give other shares.", "zero_of_the_shifts": "The blank only adds HfO₂ to HfO₂, which should shift nothing, yet its vacuum step lies 0.21 ± 0.05 V from that of the stack with no layer, for an unknown cause. So the zero of these shifts is unsure by about that much, and those from the blank were mostly more negative than the measured ones.", "threshold_shift_of_all_cells_V": {"mean": -0.35, "standard_error": 0.078, "cells": 127, "mean_from_the_stack_with_no_layer": -0.136}, "r2SCAN": {"vacuum_step_hafnia_less_silica_eV": -1.002, "slab_gap_eV": 4.003, "highest_filled_state_shares": {"O": 0.93, "Si": 0.0, "Hf": 0.03, "La": 0.04, "Ca": 0.0}, "lowest_empty_state_shares": {"O": 0.38, "Si": 0.0, "Hf": 0.61, "La": 0.0, "Ca": 0.0}, "threshold_shift_V": 0.083, "largest_force_left_eV_per_angstrom": 0.551, "dopants": {"Ca": {"effective_coordination_number": 4.73, "oxygen_bond_angstrom": 2.381, "share_of_its_oxygens_on_Si": 0.0, "share_of_its_oxygens_on_Hf": 1.0}, "La": {"effective_coordination_number": 4.55, "oxygen_bond_angstrom": 2.387, "share_of_its_oxygens_on_Si": 0.18, "share_of_its_oxygens_on_Hf": 0.82}}, "Si_O_Si_bridges": 46, "oxygens_on_one_Si": 4, "O_O_bonds": 0}, "structure_from_the_learned_potentials": {"cell_angstrom": [10.5, 10.5, 28.0], "elements": "O Si O Si O O O O O O Si O Si O O O O Si O Si O O O Si O O Si O O O O Si Si Si O O Si O Si O O O O O O O Si Si Si O Si O Si Si O Si O O O O Si O Si Si O O O O O O Si O O Hf O O Hf Hf Hf Hf O Hf O O Hf O Hf Hf Hf Hf O Hf O O O Hf O O Hf Hf O O O O O O O O O O O Hf Hf O O O O O Hf O Hf Hf O Hf Hf O O O Hf O O O O O O O Hf O O O O O O O O O La La O Ca Ca O O", "tags": "011100111010010010100100011001100000111000110001110100000111101111111011211212222112122221111221122112222122121211212221211211122221121111121211111111111", "positions_angstrom": [[3.092, 1.121, 7.658], [0.481, 8.426, 11.819], [5.263, 5.97, 9.933], [5.91, 9.117, 10.941], [2.183, 6.984, 5.867], [3.866, 6.94, 7.908], [1.872, 2.198, 9.687], [10.35, 7.71, 10.478], [3.144, 3.268, 11.734], [9.058, 6.115, 8.576], [2.888, 9.733, 10.775], [5.565, 9.463, 7.5], [1.804, 0.98, 8.624], [0.328, 5.21, 10.04], [3.583, 2.873, 5.844], [0.832, 9.074, 6.505], [7.175, 1.971, 10.289], [8.568, 6.41, 7.066], [1.995, 10.093, 9.466], [7.041, 9.083, 8.061], [3.903, 4.361, 8.141], [9.375, 5.558, 12.427], [1.005, 6.893, 8.179], [4.42, 4.039, 6.627], [9.868, 6.897, 6.176], [5.862, 7.724, 11.795], [7.119, 1.38, 11.813], [9.535, 0.22, 5.497], [8.294, 2.97, 8.127], [5.415, 8.921, 15.261], [4.39, 9.306, 10.403], [8.001, 0.454, 6.03], [0.483, 0.132, 6.232], [3.167, 1.306, 6.053], [6.786, 10.088, 5.292], [8.024, 4.979, 6.443], [2.769, 4.881, 11.563], [6.553, 5.142, 12.053], [6.675, 4.06, 13.267], [7.524, 7.674, 7.308], [7.779, 2.079, 5.851], [0.487, 0.898, 7.679], [6.936, 8.972, 9.675], [8.646, 1.212, 12.361], [7.997, 10.326, 7.559], [5.934, 3.531, 6.834], [3.774, 6.914, 6.263], [8.59, 2.52, 9.679], [2.218, 2.014, 11.257], [2.119, 8.576, 11.612], [7.532, 3.424, 6.775], [3.959, 5.767, 12.254], [3.947, 5.738, 9.014], [5.308, 9.598, 5.903], [4.627, 8.132, 5.551], [0.841, 7.464, 6.655], [4.285, 0.281, 5.485], [6.43, 2.507, 12.746], [6.348, 10.432, 11.822], [0.169, 7.733, 13.229], [10.0, 0.958, 11.525], [4.343, 5.45, 5.799], [10.426, 6.569, 9.329], [5.423, 6.173, 11.549], [9.187, 3.573, 10.803], [1.263, 4.733, 12.247], [0.32, 5.206, 15.313], [2.747, 5.498, 10.073], [9.652, 1.281, 9.95], [1.712, 0.873, 5.42], [10.223, 4.697, 11.422], [8.039, 4.226, 14.151], [3.719, 3.091, 20.701], [1.143, 9.238, 17.632], [3.111, 5.32, 15.583], [8.919, 8.338, 22.656], [6.998, 7.88, 15.935], [10.216, 3.086, 22.284], [2.305, 8.339, 21.183], [4.968, 3.087, 22.285], [6.44, 10.087, 20.893], [3.586, 2.668, 18.15], [1.356, 7.652, 16.436], [8.968, 6.586, 20.698], [3.96, 9.985, 18.629], [8.919, 1.34, 22.655], [10.216, 6.586, 22.283], [10.217, 10.086, 22.285], [7.553, 1.337, 21.18], [8.724, 2.805, 15.474], [5.026, 8.348, 18.432], [7.121, 3.153, 18.333], [0.096, 2.336, 15.129], [8.968, 10.086, 20.698], [3.67, 8.34, 22.659], [9.5, 6.401, 14.221], [7.852, 7.474, 14.235], [3.67, 4.844, 22.66], [2.304, 4.84, 21.184], [8.988, 6.584, 18.505], [5.662, 6.371, 16.718], [0.86, 4.837, 22.706], [3.67, 1.34, 22.658], [8.919, 4.839, 22.656], [1.191, 6.589, 20.895], [10.036, 8.348, 18.471], [8.97, 3.087, 20.697], [6.113, 8.336, 22.704], [2.444, 1.267, 19.074], [6.441, 3.086, 20.895], [3.009, 0.649, 11.607], [4.967, 10.086, 22.285], [4.957, 6.413, 18.739], [8.906, 3.184, 17.443], [6.112, 1.337, 22.706], [6.575, 3.187, 16.437], [1.19, 3.087, 20.896], [1.191, 10.089, 20.896], [7.554, 4.837, 21.18], [2.326, 8.694, 19.116], [2.303, 1.338, 21.184], [1.468, 5.685, 17.032], [3.893, 2.683, 16.127], [7.553, 8.338, 21.181], [8.616, 9.943, 18.474], [3.197, 6.202, 18.072], [0.76, 1.935, 12.025], [3.719, 10.088, 20.7], [4.967, 6.586, 22.284], [6.44, 6.587, 20.893], [3.719, 6.59, 20.7], [7.507, 5.032, 19.056], [5.023, 4.168, 18.312], [0.861, 8.337, 22.708], [1.902, 3.642, 17.582], [7.572, 9.605, 16.812], [4.931, 4.505, 16.05], [0.13, 5.489, 18.474], [5.397, 4.361, 14.183], [0.861, 1.336, 22.708], [2.997, 9.887, 16.883], [6.112, 4.836, 22.706], [7.654, 8.185, 19.128], [8.615, 6.661, 16.558], [7.697, 1.295, 19.049], [5.03, 1.16, 18.114], [5.801, 0.68, 15.745], [1.848, 3.428, 14.669], [10.332, 0.312, 17.817], [3.62, 7.785, 15.903], [0.178, 2.527, 18.585], [7.779, 1.214, 15.061], [10.439, 9.948, 11.754]]}, "structure_after_r2SCAN": {"cell_angstrom": [10.5, 10.5, 28.0], "elements": "O Si O Si O O O O O O Si O Si O O O O Si O Si O O O Si O O Si O O O O Si Si Si O O Si O Si O O O O O O O Si Si Si O Si O Si Si O Si O O O O Si O Si Si O O O O O O Si O O Hf O O Hf Hf Hf Hf O Hf O O Hf O Hf Hf Hf Hf O Hf O O O Hf O O Hf Hf O O O O O O O O O O O Hf Hf O O O O O Hf O Hf Hf O Hf Hf O O O Hf O O O O O O O Hf O O O O O O O O O La La O Ca Ca O O", "tags": "011100111010010010100100011001100000111000110001110100000111101111111011211212222112122221111221122112222122121211212221211211122221121111121211111111111", "positions_angstrom": [[3.092, 1.121, 7.658], [0.408, 8.449, 11.788], [5.25, 5.98, 9.922], [5.877, 9.044, 10.907], [2.183, 6.984, 5.867], [3.866, 6.94, 7.908], [1.826, 2.181, 9.698], [10.255, 7.865, 10.392], [3.113, 3.255, 11.709], [9.058, 6.115, 8.576], [2.857, 9.709, 10.75], [5.565, 9.463, 7.5], [1.804, 0.98, 8.624], [0.274, 5.378, 10.178], [3.583, 2.873, 5.844], [0.832, 9.074, 6.505], [7.168, 1.921, 10.218], [8.568, 6.41, 7.066], [1.99, 10.082, 9.432], [7.041, 9.083, 8.061], [3.903, 4.361, 8.141], [9.296, 5.452, 12.611], [1.005, 6.893, 8.179], [4.42, 4.039, 6.627], [9.868, 6.897, 6.176], [5.834, 7.681, 11.789], [7.016, 1.326, 11.737], [9.535, 0.22, 5.497], [8.294, 2.97, 8.127], [4.837, 8.456, 14.913], [4.351, 9.253, 10.386], [8.001, 0.454, 6.03], [0.483, 0.132, 6.232], [3.167, 1.306, 6.053], [6.786, 10.088, 5.292], [8.024, 4.979, 6.443], [2.703, 4.861, 11.564], [6.409, 5.061, 12.044], [6.357, 3.877, 13.162], [7.524, 7.674, 7.308], [7.779, 2.079, 5.851], [0.487, 0.898, 7.679], [6.917, 8.912, 9.656], [8.546, 1.267, 12.34], [7.997, 10.326, 7.559], [5.934, 3.531, 6.834], [3.774, 6.914, 6.263], [8.585, 2.528, 9.68], [2.188, 2.006, 11.261], [2.048, 8.573, 11.565], [7.532, 3.424, 6.775], [3.862, 5.814, 12.23], [3.947, 5.738, 9.014], [5.308, 9.598, 5.903], [4.627, 8.132, 5.551], [0.841, 7.464, 6.655], [4.285, 0.281, 5.485], [6.1, 2.386, 12.518], [6.325, 10.354, 11.755], [0.137, 7.691, 13.16], [9.931, 0.972, 11.55], [4.343, 5.45, 5.799], [10.392, 6.647, 9.332], [5.347, 6.152, 11.546], [9.177, 3.615, 10.762], [1.206, 4.672, 12.251], [-0.162, 4.772, 15.196], [2.729, 5.453, 10.053], [9.65, 1.291, 9.971], [1.712, 0.873, 5.42], [10.144, 4.744, 11.5], [7.689, 3.824, 14.042], [2.962, 2.674, 20.418], [0.361, 8.804, 17.265], [2.57, 4.966, 15.323], [8.162, 7.921, 22.373], [6.48, 7.5, 15.594], [9.459, 2.67, 22.001], [1.548, 7.922, 20.9], [4.211, 2.67, 22.003], [5.683, 9.67, 20.611], [2.978, 2.281, 17.915], [0.395, 7.222, 15.961], [8.211, 6.169, 20.415], [3.14, 9.589, 18.332], [8.162, 0.923, 22.373], [9.459, 6.169, 22.001], [9.46, 9.669, 22.002], [6.796, 0.92, 20.897], [8.146, 2.364, 15.318], [4.331, 8.048, 18.288], [6.467, 2.739, 18.107], [-0.45, 1.89, 15.237], [8.211, 9.669, 20.416], [2.913, 7.923, 22.376], [9.432, 6.466, 14.361], [7.756, 7.479, 14.094], [2.913, 4.427, 22.377], [1.547, 4.423, 20.901], [8.317, 6.129, 18.258], [5.106, 6.02, 16.504], [0.103, 4.42, 22.423], [2.913, 0.923, 22.376], [8.162, 4.422, 22.374], [0.434, 6.172, 20.612], [9.312, 7.927, 18.208], [8.213, 2.67, 20.415], [5.356, 7.919, 22.421], [1.727, 0.878, 18.764], [5.684, 2.67, 20.612], [2.961, 0.623, 11.597], [4.21, 9.669, 22.002], [4.38, 6.122, 18.46], [8.248, 2.798, 17.291], [5.355, 0.92, 22.424], [5.947, 2.726, 16.213], [0.433, 2.67, 20.614], [0.434, 9.672, 20.613], [6.797, 4.42, 20.898], [1.51, 8.316, 18.795], [1.546, 0.921, 20.902], [0.892, 5.286, 16.867], [3.277, 2.331, 15.865], [6.796, 7.921, 20.898], [7.893, 9.505, 18.241], [2.607, 5.996, 17.713], [0.726, 1.921, 12.065], [2.962, 9.671, 20.418], [4.21, 6.169, 22.001], [5.683, 6.17, 20.611], [2.962, 6.173, 20.417], [6.792, 4.65, 18.789], [4.35, 3.81, 18.053], [0.104, 7.92, 22.425], [1.334, 3.325, 17.384], [6.877, 9.19, 16.556], [4.358, 4.154, 15.822], [-0.487, 5.119, 18.26], [5.05, 4.186, 14.038], [0.104, 0.919, 22.425], [2.247, 9.385, 16.538], [5.355, 4.419, 22.423], [6.92, 7.724, 18.836], [8.021, 6.227, 16.31], [6.948, 0.845, 18.768], [4.289, 0.711, 17.82], [5.208, 0.245, 15.486], [1.253, 3.032, 14.535], [9.589, -0.137, 17.515], [2.965, 7.383, 15.47], [-0.393, 2.048, 18.155], [7.17, 0.803, 14.782], [10.376, 9.979, 11.83]]}, "run_times": ["melt and quench of 2 cells with the learned potential PET-MAD, 64 runs (153 atoms): 2,078 to 5,791 s each on 4 vCPUs (AMD EPYC, Intel Xeon).", "r²SCAN relaxation, 127 runs (153 atoms): 92 to 796 s each on 16 vCPUs (AMD EPYC, Intel Xeon).", "HSE06 single point, 4 runs (153 atoms): 467 to 1,190 s each on 16 vCPUs (AMD EPYC, Intel Xeon)."]}